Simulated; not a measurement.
{"material": "amorphous SiO₂/largely crystalline HfO₂ with an oxide layer of 50% Nb and 50% Ti", "family": "dipole layers between amorphous silica and largely crystalline hafnia", "design": {"dopant": "Nb", "codopant": "Ti", "share": 50}, "added_cations_1e14_per_cm2": {"Nb": 3.63, "Ti": 3.63}, "method": "Learned potentials made this structure. NEP89 quenched the two films, and PET-MAD relaxed them, and then, with every mass set to 25 u, melted the middle of the stack at 5000 K, held it at 3200 K for 4.5 ps, cooled it to 1400 K in 9 ps and then to 100 K, and relaxed it. r²SCAN at 500 eV (PAW, Γ point, dipole correction) then relaxed it for up to 12 steps, towards 0.12 eV/Å. Atoms tagged 0 stayed where the potentials put them, and those tagged 2 moved as one body. The undoped stacks' and crystalline oxides' values were calculated beforehand in the DFT code, with the same PAW files. A threshold shift is the vacuum step of a blank, which is the same stack with a layer of HfO₂, less this stack's.", "check_against_measurements": "This method missed its check: for six elements, differences between mean shifts were 0.32 V off, where 0.25 was allowed and predicting no change gives 0.44. That supports a large change's direction, and not its size. The other quantities are unchecked. No measured shift was compared for Nb. Measured with Ti alone, in other stacks: about +0.25 V for 1 nm of its oxide (Maeng et al., Applied Physics Letters 96, 082905, 2010).", "limits": "There is no silicon channel, gate metal or fixed charge, and the layer was put at the interface by hand. The potentials have no explicit long-range electrostatics. PET-MAD's energies favour large dipoles more than r²SCAN's do, so it probably exaggerates differences between layers. The slab's free faces can set its gap. The melt's height is fixed by an assumed volume for each oxide, which the added thickness mostly repeats.", "note": "This is one small glass. Its step scatters from glass to glass by 0.6 to 1.2 V, depending on the layer, so only the mean of many is a prediction. A state's shares are as the DFT code divides it among the atoms, and another division would give other shares.", "zero_of_the_shifts": "The blank only adds HfO₂ to HfO₂, which should shift nothing, yet its vacuum step lies 0.26 ± 0.05 V from that of the stack with no layer, for an unknown cause. So the zero of these shifts is unsure by about that much, and those from the blank were mostly more negative than the measured ones. This layer's mean shift is negative from the blank and positive from the stack with no layer, so the calculation doesn't show which way it moves a threshold.", "threshold_shift_of_all_cells_V": {"mean": -0.101, "standard_error": 0.06, "cells": 127, "mean_from_the_stack_with_no_layer": 0.162}, "r2SCAN": {"vacuum_step_hafnia_less_silica_eV": -2.682, "slab_gap_eV": 2.133, "highest_filled_state_shares": {"O": 0.95, "Si": 0.05, "Hf": 0.0, "Nb": 0.0, "Ti": 0.0}, "lowest_empty_state_shares": {"O": 0.26, "Si": 0.0, "Hf": 0.01, "Nb": 0.47, "Ti": 0.25}, "threshold_shift_V": 1.111, "largest_force_left_eV_per_angstrom": 0.088, "dopants": {"Nb": {"effective_coordination_number": 4.22, "oxygen_bond_angstrom": 1.887, "share_of_its_oxygens_on_Si": 0.38, "share_of_its_oxygens_on_Hf": 0.31}, "Ti": {"effective_coordination_number": 3.93, "oxygen_bond_angstrom": 1.835, "share_of_its_oxygens_on_Si": 0.27, "share_of_its_oxygens_on_Hf": 0.33}}, "Si_O_Si_bridges": 43, "oxygens_on_one_Si": 11, "O_O_bonds": 0}, "structure_from_the_learned_potentials": {"cell_angstrom": [10.5, 10.5, 29.0], "elements": "O Si Si O O Si Si O O Si O O O O O O Si Si O O O O O Si O O O O O Si O O Si Si Si O O O O O Si O Si O O Si O Si O O O O O O Si Si Si O Si O Si O O O O O Si Si Si O O O O O O O Hf O O Hf Hf O Hf O Hf O O Hf O O O Hf O O Hf O Hf O O Hf O O O O Hf O O O Hf Hf O O O Hf O Hf O Hf O O O Hf O Hf O Hf O O O Hf O O Hf O O Hf O Hf O O O Hf O O O O Nb O O Ti Ti Nb O O Ti Ti O Nb O O Nb O O O O O O O O O", "tags": "01110110100100100000110011110000010110001101001101000110001101001101100012212112121121211212222111121122221221122221211121122112121112212211212211111111111111111111111111", "positions_angstrom": [[3.617, 1.126, 7.244], [1.399, 1.53, 10.788], [8.974, 1.417, 11.904], [8.481, 0.972, 10.388], [2.63, 7.328, 5.417], [9.088, 6.919, 12.523], [5.045, 3.782, 11.393], [6.095, 4.151, 5.654], [8.751, 4.662, 10.326], [1.507, 3.139, 6.04], [9.418, 0.23, 5.871], [1.832, 8.292, 9.807], [2.141, 4.634, 5.801], [0.182, 6.115, 5.863], [5.777, 2.985, 10.131], [10.441, 2.784, 5.707], [6.279, 2.517, 5.844], [1.749, 6.162, 6.193], [7.219, 9.412, 6.722], [8.988, 1.961, 7.794], [2.042, 0.075, 11.36], [0.06, 1.316, 12.012], [2.459, 2.173, 5.143], [8.832, 9.543, 6.823], [3.946, 4.628, 15.034], [4.133, 9.215, 10.25], [0.897, 5.221, 10.127], [6.59, 3.837, 15.035], [9.32, 8.074, 6.427], [2.61, 7.685, 8.513], [4.846, 8.746, 6.184], [6.202, 2.205, 7.443], [6.778, 5.261, 6.644], [4.77, 10.456, 14.73], [9.443, 6.507, 6.799], [0.386, 1.271, 9.504], [8.256, 2.865, 12.207], [1.699, 2.822, 7.635], [9.465, 6.393, 8.43], [7.808, 2.2, 5.392], [1.985, 4.614, 11.269], [5.513, 7.248, 11.13], [3.26, 8.761, 5.96], [1.582, 3.073, 11.465], [5.09, 1.649, 5.128], [9.194, 1.832, 6.169], [2.783, 1.744, 9.753], [2.642, 9.174, 10.939], [9.324, 9.931, 8.322], [9.567, 7.019, 10.976], [3.969, 6.852, 8.826], [2.619, 8.9, 7.438], [6.53, 4.688, 8.144], [6.039, 1.038, 14.813], [7.953, 4.371, 11.727], [3.077, 2.262, 8.271], [6.088, 8.315, 7.09], [6.265, 6.781, 6.6], [9.872, 5.8, 9.908], [3.658, 4.598, 11.027], [3.602, 1.123, 5.613], [4.775, 2.95, 12.792], [8.343, 5.433, 6.3], [1.749, 6.509, 7.801], [10.256, 7.35, 13.501], [2.475, 7.015, 14.884], [5.746, 3.326, 8.521], [9.409, 0.921, 9.02], [4.898, 7.866, 9.762], [5.972, 8.356, 8.723], [3.092, 10.142, 5.11], [4.138, 3.494, 8.371], [0.806, 1.741, 17.974], [0.229, 7.821, 21.866], [0.278, 9.572, 23.821], [9.55, 5.89, 19.605], [1.644, 9.57, 22.346], [4.196, 6.095, 19.935], [3.893, 7.071, 17.168], [6.892, 2.563, 22.365], [0.282, 7.749, 19.695], [5.481, 0.818, 21.876], [7.914, 2.344, 18.677], [6.397, 0.799, 18.3], [9.484, 4.314, 23.457], [9.664, 3.829, 15.167], [8.336, 9.568, 23.886], [0.166, 4.175, 19.67], [1.451, 2.583, 20.27], [8.004, 4.313, 22.078], [4.37, 2.398, 16.407], [6.892, 6.064, 22.364], [3.079, 9.568, 23.881], [8.338, 6.068, 23.886], [1.643, 2.569, 22.344], [8.967, 0.473, 18.795], [5.387, 7.753, 19.846], [4.165, 2.568, 19.663], [5.287, 9.501, 13.453], [6.896, 9.565, 22.36], [0.997, 9.62, 20.149], [6.632, 9.506, 20.193], [5.522, 2.564, 23.837], [5.477, 4.313, 21.878], [1.642, 6.07, 22.346], [2.758, 7.821, 22.062], [1.762, 10.069, 16.378], [8.007, 7.815, 22.073], [9.482, 7.816, 23.456], [5.346, 4.249, 19.65], [9.376, 2.623, 20.054], [5.478, 7.809, 21.878], [8.337, 2.563, 23.89], [9.484, 0.817, 23.455], [5.523, 6.062, 23.837], [3.134, 9.258, 17.475], [0.227, 4.319, 21.865], [4.967, 0.71, 19.685], [5.382, 6.82, 14.235], [1.783, 2.664, 15.893], [0.28, 2.57, 23.822], [2.897, 2.629, 17.806], [6.63, 2.595, 20.229], [4.226, 4.318, 23.459], [5.522, 9.566, 23.827], [2.757, 5.946, 18.541], [1.46, 6.032, 20.214], [2.761, 0.818, 22.06], [8.347, 0.543, 13.212], [4.226, 7.817, 23.459], [6.728, 6.046, 20.197], [2.824, 8.158, 12.203], [0.22, 0.986, 19.748], [2.757, 4.322, 22.062], [0.278, 6.068, 23.823], [7.605, 9.582, 18.249], [0.232, 0.823, 21.864], [4.227, 0.816, 23.457], [4.546, 9.516, 16.028], [9.053, 8.177, 18.709], [8.009, 0.816, 22.07], [7.933, 6.27, 18.518], [3.08, 2.569, 23.873], [3.08, 6.071, 23.878], [7.993, 2.098, 16.473], [1.531, 4.366, 18.164], [8.182, 4.206, 16.094], [1.746, 5.657, 12.512], [3.447, 0.81, 14.359], [1.588, 7.343, 13.303], [1.547, 0.28, 14.739], [5.919, 7.873, 12.851], [6.352, 4.735, 11.767], [8.553, 5.422, 12.831], [0.13, 2.523, 16.377], [4.003, 6.391, 15.437], [4.05, 4.421, 18.046], [4.91, 3.016, 14.752], [9.406, 3.676, 17.735], [7.766, 7.904, 12.81], [8.11, 0.733, 15.095], [4.124, 9.198, 19.394], [6.957, 4.278, 18.227], [6.547, 7.777, 18.178], [7.887, 9.772, 16.155], [1.307, 9.358, 13.893], [10.129, 1.043, 15.279], [1.7, 7.764, 18.264], [8.217, 6.004, 16.537], [3.383, 0.668, 18.287]]}, "structure_after_r2SCAN": {"cell_angstrom": [10.5, 10.5, 29.0], "elements": "O Si Si O O Si Si O O Si O O O O O O Si Si O O O O O Si O O O O O Si O O Si Si Si O O O O O Si O Si O O Si O Si O O O O O O Si Si Si O Si O Si O O O O O Si Si Si O O O O O O O Hf O O Hf Hf O Hf O Hf O O Hf O O O Hf O O Hf O Hf O O Hf O O O O Hf O O O Hf Hf O O O Hf O Hf O Hf O O O Hf O Hf O Hf O O O Hf O O Hf O O Hf O Hf O O O Hf O O O O Nb O O Ti Ti Nb O O Ti Ti O Nb O O Nb O O O O O O O O O", "tags": "01110110100100100000110011110000010110001101001101000110001101001101100012212112121121211212222111121122221221122221211121122112121112212211212211111111111111111111111111", "positions_angstrom": [[3.617, 1.126, 7.244], [1.435, 1.472, 10.757], [8.995, 1.372, 11.792], [8.483, 1.002, 10.296], [2.63, 7.328, 5.417], [9.215, 6.777, 12.565], [5.044, 3.698, 11.31], [6.095, 4.151, 5.654], [8.754, 4.635, 10.31], [1.507, 3.139, 6.04], [9.418, 0.23, 5.871], [1.838, 8.283, 9.809], [2.141, 4.634, 5.801], [0.182, 6.115, 5.863], [5.818, 2.911, 10.094], [10.441, 2.784, 5.707], [6.279, 2.517, 5.844], [1.749, 6.162, 6.193], [7.219, 9.412, 6.722], [8.988, 1.961, 7.794], [2.089, 0.038, 11.372], [0.072, 1.25, 11.97], [2.459, 2.173, 5.143], [8.832, 9.543, 6.823], [4.048, 4.51, 14.857], [4.167, 9.165, 10.292], [0.923, 5.113, 10.059], [6.638, 3.656, 14.718], [9.32, 8.074, 6.427], [2.61, 7.685, 8.513], [4.846, 8.746, 6.184], [6.202, 2.205, 7.443], [6.778, 5.261, 6.644], [4.804, 10.249, 14.467], [9.443, 6.507, 6.799], [0.423, 1.223, 9.475], [8.288, 2.8, 12.18], [1.699, 2.822, 7.635], [9.465, 6.393, 8.43], [7.808, 2.2, 5.392], [2.013, 4.525, 11.195], [5.62, 7.134, 11.042], [3.26, 8.761, 5.96], [1.61, 2.997, 11.456], [5.09, 1.649, 5.128], [9.194, 1.832, 6.169], [2.816, 1.705, 9.742], [2.669, 9.121, 10.949], [9.324, 9.931, 8.322], [9.737, 6.901, 11.036], [3.969, 6.852, 8.826], [2.619, 8.9, 7.438], [6.53, 4.688, 8.144], [6.05, 0.855, 14.548], [7.951, 4.298, 11.689], [3.077, 2.262, 8.271], [6.088, 8.315, 7.09], [6.265, 6.781, 6.6], [9.911, 5.741, 9.877], [3.682, 4.53, 10.952], [3.602, 1.123, 5.613], [4.714, 2.756, 12.617], [8.343, 5.433, 6.3], [1.749, 6.509, 7.801], [10.346, 7.013, 13.642], [2.697, 6.99, 14.806], [5.746, 3.326, 8.521], [9.441, 0.916, 8.974], [4.916, 7.834, 9.753], [5.972, 8.356, 8.723], [3.092, 10.142, 5.11], [4.138, 3.494, 8.371], [0.852, 1.506, 17.557], [0.26, 7.518, 21.413], [0.308, 9.269, 23.368], [9.607, 5.606, 19.2], [1.674, 9.268, 21.893], [4.219, 5.782, 19.602], [4.111, 6.88, 17.053], [6.923, 2.261, 21.912], [0.324, 7.452, 19.258], [5.512, 0.516, 21.423], [7.967, 2.067, 18.261], [6.449, 0.516, 17.887], [9.515, 4.012, 23.004], [9.74, 3.584, 14.773], [8.367, 9.265, 23.433], [0.198, 3.876, 19.213], [1.516, 2.295, 19.81], [8.034, 4.011, 21.625], [4.387, 2.114, 16.102], [6.923, 5.762, 21.911], [3.11, 9.266, 23.428], [8.369, 5.765, 23.433], [1.674, 2.267, 21.891], [9.028, 0.193, 18.345], [5.38, 7.447, 19.36], [4.225, 2.289, 19.252], [5.398, 9.293, 13.227], [6.926, 9.263, 21.907], [1.051, 9.322, 19.697], [6.663, 9.198, 19.755], [5.553, 2.261, 23.384], [5.507, 4.01, 21.425], [1.673, 5.768, 21.893], [2.789, 7.518, 21.609], [1.784, 9.828, 16.014], [8.037, 7.513, 21.62], [9.513, 7.514, 23.003], [5.408, 3.977, 19.224], [9.43, 2.319, 19.634], [5.509, 7.506, 21.425], [8.368, 2.261, 23.437], [9.515, 0.514, 23.002], [5.554, 5.759, 23.384], [3.132, 8.999, 17.124], [0.257, 4.016, 21.412], [5.012, 0.421, 19.267], [5.644, 6.654, 14.172], [1.866, 2.407, 15.471], [0.31, 2.267, 23.369], [2.92, 2.352, 17.48], [6.678, 2.312, 19.792], [4.256, 4.015, 23.006], [5.552, 9.263, 23.374], [2.805, 5.662, 18.179], [1.497, 5.729, 19.786], [2.791, 0.515, 21.607], [8.328, 0.36, 12.951], [4.256, 7.514, 23.006], [6.76, 5.762, 19.758], [2.858, 8.052, 12.163], [0.27, 0.687, 19.291], [2.787, 4.02, 21.609], [0.309, 5.765, 23.37], [7.649, 9.298, 17.849], [0.262, 0.521, 21.411], [4.257, 0.514, 23.004], [4.609, 9.295, 15.766], [9.106, 7.903, 18.318], [8.04, 0.513, 21.617], [8.0, 6.018, 18.119], [3.11, 2.266, 23.42], [3.11, 5.768, 23.425], [8.012, 1.908, 16.104], [1.577, 4.099, 17.725], [8.261, 3.999, 15.705], [1.818, 5.542, 12.458], [3.437, 0.482, 14.049], [1.662, 7.196, 13.269], [1.528, 0.064, 14.389], [6.134, 7.691, 12.744], [6.341, 4.631, 11.761], [8.506, 5.338, 12.826], [0.216, 2.331, 15.954], [4.215, 6.258, 15.284], [4.102, 4.165, 17.666], [4.949, 2.863, 14.52], [9.481, 3.438, 17.347], [7.971, 7.872, 12.76], [8.114, 0.501, 14.801], [4.141, 8.944, 19.056], [7.028, 4.022, 17.802], [6.624, 7.496, 17.75], [7.898, 9.485, 15.774], [1.137, 9.143, 13.587], [10.147, 0.824, 14.972], [1.736, 7.45, 17.829], [8.338, 5.781, 16.154], [3.369, 0.389, 17.947]]}, "run_times": ["melt and quench of 2 cells with the learned potential PET-MAD, 64 runs (170 atoms): 3,146 to 6,176 s each on 4 vCPUs (AMD EPYC, Intel Xeon).", "r²SCAN relaxation, 128 runs (170 atoms): 121 to 944 s each on 16 vCPUs (AMD EPYC, Intel Xeon).", "HSE06 single point, 4 runs (170 atoms): 525 to 1,645 s each on 16 vCPUs (AMD EPYC, Intel Xeon)."]}